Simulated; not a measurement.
{"formula": "C12H10BiCl3N2", "space_group": "P-1", "property": "band gap under pressure", "method": {"name": "r²SCAN+rVV10, from cells of slightly less and more volume with the shape and atoms relaxed, at 0 K", "program": "dft", "known_error": "In our tests of r²SCAN on nine mostly stiff crystals without moments, the gap's dE/d ln V was on average 1.0 eV from the measured one and its dE/dP 7 meV per GPa, though a soft crystal's error per GPa can be many times that."}, "notes": ["Its molecules, chains or layers are only weakly bound to one another, so the modulus, and any slope per GPa, is rough.", "The slopes leave out spin–orbit coupling, which can change them."], "caution": "The crystal's structure or ground state is in some doubt; see the notes after the results.", "values": {"gap_slope_with_pressure_meV_per_GPa": -137, "gap_slope_with_log_volume_eV": 1.88, "least_direct_gap_slope_with_log_volume_eV": 1.8, "hydrostatic_bulk_modulus_GPa": 13.7}, "structure": {"cell": {"a": 8.786, "b": 9.181, "c": 9.752, "alpha": 75.25, "beta": 64.61, "gamma": 73.96}, "sites": [["N", "2i", 0.1056, 0.1509, 0.2017], ["N", "2i", 0.2573, 0.2231, 0.7334], ["H", "2i", 0.0508, 0.6669, 0.8769], ["H", "2i", 0.1043, 0.5291, 0.1122], ["H", "2i", 0.1533, 0.396, 0.5976], ["H", "2i", 0.27, 0.983, 0.2851], ["H", "2i", 0.3023, 0.5895, 0.5982], ["H", "2i", 0.327, 0.5934, 0.1438], ["H", "2i", 0.3748, 0.0637, 0.8676], ["H", "2i", 0.4367, 0.1603, 0.2824], ["H", "2i", 0.4639, 0.76, 0.1228], ["H", "2i", 0.4762, 0.6626, 0.6869], ["C", "2i", 0.0592, 0.3007, 0.1555], ["C", "2i", 0.1454, 0.4085, 0.1499], ["C", "2i", 0.2398, 0.1046, 0.2444], ["C", "2i", 0.2391, 0.3668, 0.6583], ["C", "2i", 0.2846, 0.3624, 0.1961], ["C", "2i", 0.3228, 0.4737, 0.6589], ["C", "2i", 0.3318, 0.2051, 0.2434], ["C", "2i", 0.3639, 0.1812, 0.8085], ["C", "2i", 0.3689, 0.4783, 0.1954], ["C", "2i", 0.4318, 0.4327, 0.7392], ["C", "2i", 0.4531, 0.2805, 0.8137], ["C", "2i", 0.4858, 0.4519, 0.2579], ["Bi", "2i", 0.0767, 0.0388, 0.7574], ["Cl", "2i", 0.0584, 0.7609, 0.4166], ["Cl", "2i", 0.1979, 0.8308, 0.9813], ["Cl", "2i", 0.3284, 0.8968, 0.5516]], "relaxed_in": "r²SCAN+rVV10", "starting_structure": "a measured one from the Crystallography Open Database"}, "ground_state": {"method": "r²SCAN+rVV10", "program": "dft", "energy_above_hull_meV_per_atom": 211, "band_gap_eV": 2.45, "band_gap_with_spin_orbit_eV": 2.43, "magnetic_order": "none"}, "notes_on_the_results": {"notes": ["With 2% less and more volume (steps of 0.02 in ln V), and the shape and atoms relaxed, the pressure changes by +0.30 and −0.25 GPa, which is a bulk modulus of 13.7 GPa. Each 1% of volume changes a by 0.21%, b by 0.15% and c by 0.47%, and the angles too.", "The r²SCAN+rVV10 gap changes by −39 meV when squeezed and by +37 meV when stretched, so dE/d ln V is 1.88 eV and dE/dP is −137.2 meV per GPa.", "The least direct gap changes by −37 meV when squeezed and by +35 meV when stretched, so its dE/d ln V is 1.80 eV and its dE/dP is −131.5 meV per GPa.", "The remaining notes are on the crystal's structure and ground state.", "Spin–orbit coupling narrows the gap in r²SCAN+rVV10 little, if at all. In our tests on such compounds of Pb, Bi or Po, that gap was typically 20 to 30% narrower than HSE06's, which may itself be too wide."]}, "run_times": {"this_property": ["r²SCAN+rVV10 relaxation in a fixed cell, 11 runs (56 atoms, 80 k-points): from 42 s (1 step) to 2.5 min (9 steps) on 16 vCPUs (AMD EPYC), summing to 17 min.", "r²SCAN+rVV10 single point with band energies, 3 runs (56 atoms, 18 k-points, bands at 65 k-points): 21 to 36 s each on 16 vCPUs (AMD EPYC), summing to 83 s.", "Together these used 4.8 vCPU-hours."]}}